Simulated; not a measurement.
{"formula": "Fe5SiB2", "space_group": "I4/mcm", "property": "core-level shift in X-ray photoemission", "of": {"line": "Fe 2p", "reference": "LaFePO, in space group 129"}, "method": {"name": "r²SCAN without spin–orbit coupling, with a core electron lifted to the Fermi level on one atom in a supercell of 64 atoms, and the valence electrons relaxed (ΔSCF). Our own script subtracts the reference crystal's result", "program": "VASP 6.6.1", "known_error": "Our only tests on magnets were ten lines of Fe, Co, Ni, NiO, Co₃Sn₂S₂, CuBi₂O₄ and VN (to which r²SCAN gives moments), of which divalent Cu's lay 1.5 eV below the measured one, and the others from 0.7 below to 0.4 above, while in ionic oxides without moments most lines were about 1 eV too high."}, "notes": ["The sites of Fe are numbered as the structure lists them, and a value without a site is the mean over its atoms.", "A positive shift is a higher binding energy than the reference's. The initial-state part is from the level's depth in the ground state, and the screening part is positive where the hole is screened less well than in the reference. Satellites, vibrations and surfaces are left out.", "The level's depth is from the crystal's own cell, and the screening part from two runs of the supercell with the same settings, with the hole and without. There the hole's atom is a species of its own, and the others may have softer PAW files.", "The reference was calculated at its structure as relaxed in r²SCAN.", "The remaining notes are on the crystal's structure and ground state.", "r²SCAN can give a metal moments that are too large, or that the real one lacks, and can choose the wrong order."], "values": {"binding_energy_from_the_fermi_level_eV": 707.55, "binding_energy_shift_eV": 0.75, "initial_state_part_eV": 0.72, "screening_part_eV": 0.02, "binding_energy_from_the_fermi_level_by_site_eV": {"Fe1": 707.77, "Fe2": 707.49}, "binding_energy_shift_by_site_eV": {"Fe1": 0.97, "Fe2": 0.69}, "initial_state_part_by_site_eV": {"Fe1": 0.82, "Fe2": 0.7}, "screening_part_by_site_eV": {"Fe1": 0.15, "Fe2": -0.01}, "counted_from": "the Fermi level", "reference_counted_from": "the Fermi level"}, "structure": {"cell": {"a": 5.549, "c": 10.262}, "sites": [["Fe", "4c", 0, 0, 0], ["Fe", "16l", 0.1682, 0.6682, 0.1381], ["Si", "4a", 0, 0, 0.25], ["B", "8h", 0.3825, 0.8825, 0]], "relaxed_in": "r²SCAN", "starting_structure": "a calculated one from the Materials Project"}, "ground_state": {"method": "r²SCAN", "program": "our DFT code", "energy_above_hull_meV_per_atom": 0, "magnetic_order": "ferromagnetic"}, "notes_on_the_results": {"notes": ["The spins were started in the crystal's ferromagnetic order. The reference, LaFePO, is calculated with no moments allowed, so any shift includes what the moments themselves do. The calculated moment on Fe, if it is real, would split the line into a multiplet. That is left out, since the level is averaged over both spins, so a spectrum's tallest peak may lie elsewhere. The hole changes its atom's valence moment from 2.6 to 1.3 μB at Fe1 and from 2.3 to 1.3 μB at Fe2. A real line then has satellites, and this is the energy of its best screened part."]}, "run_times": {"this_property": ["VASP, r²SCAN ground state with its core levels, 2 runs: 11 min (16 atoms, 600 k-points, spin-polarised) and 13 min (8 atoms, 648 k-points) on 16 vCPUs (AMD EPYC).", "VASP, r²SCAN ΔSCF core-level binding energy from a ground state and a core-hole run, 3 runs (64 atoms): from 28 min (36 k-points, spin-polarised) to 51 min (3×3×3 k-mesh) on 16 vCPUs, summing to 2.0 h.", "Together these used 39 vCPU-hours.", "Its runs, timed or not, include those on its reference."]}}